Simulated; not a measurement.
{"formula": "BaSrMnTe3", "space_group": "Pnma", "property": "electric field gradients and quadrupole couplings", "method": {"name": "r²SCAN+rVV10", "program": "dft", "known_error": "In our tests on 74 crystals, none a known magnet or with a U, 83 quadrupole couplings lay typically 10% from the measured ones, but small ones can be far off, and in four salts with nearly degenerate d orbitals Fe's Mössbauer splittings were mostly 1.6 to 3 times too large."}, "notes": ["The gradients are for atoms at rest. Vzz is the tensor's principal value of largest size. A coupling is the size of eQVzz/h, for the isotope's tabulated quadrupole moment Q (Stone, IAEA, INDC(NDS)-0833, 2021). A site's number counts its element's sites in the structure's order.", "Spin–orbit coupling is left out, which can move the gradients at and beside Te. In our tests it moved some heavy elements' by next to nothing, and Bi's in Bi₂Se₃ by over half.", "The gradients are those of the magnetic state, whose order, uneven filling of the orbitals or slight distortion can give a site a gradient or an asymmetry that the structure's symmetry forbids. Where it makes a site's atoms differ, the largest is given. An NQR line leaves out the hyperfine field of that order, which would split it.", "The remaining notes are on the crystal's structure and ground state.", "Without a U, the gap in r²SCAN+rVV10 of a compound with moments on an open d shell can be several times too narrow.", "With spin–orbit coupling a gap in r²SCAN+rVV10 is usually too narrow, so it needn't be nearer the real one than the gap without.", "r²SCAN+rVV10 can choose the wrong magnetic order, or give one to a crystal that really has none."], "caution": "Some of these results are doubtful; see the notes after them.", "structure": {"cell": {"a": 9.677, "b": 4.698, "c": 18.251}, "sites": [["Ba", "4c", 0.0791, 0.25, 0.2078], ["Sr", "4c", 0.2573, 0.25, 0.9592], ["Mn", "4c", 0.1286, 0.25, 0.6338], ["Te", "4c", 0.0043, 0.25, 0.4015], ["Te", "4c", 0.1887, 0.25, 0.7791], ["Te", "4c", 0.3746, 0.25, 0.5632]], "relaxed_in": "r²SCAN+rVV10", "starting_structure": "a calculated one from the Open Quantum Materials Database"}, "values": {"sites": {"Ba": {"Vzz_1e21_V_per_m2": -3.61, "asymmetry": 0.05, "isotope": "137Ba", "quadrupole_coupling_size_MHz": 20.6, "highest_NQR_line_MHz": 10.3}, "Sr": {"Vzz_1e21_V_per_m2": 2.27, "asymmetry": 0.78, "isotope": "87Sr", "quadrupole_coupling_size_MHz": 16.8, "highest_NQR_line_MHz": 2.65}, "Mn": {"Vzz_1e21_V_per_m2": -1.21, "asymmetry": 0.47, "Vzz_axis": "at 22° to its shortest bond (to Te)", "isotope": "55Mn", "quadrupole_coupling_size_MHz": 9.66, "highest_NQR_line_MHz": 2.78}, "Te1": {"Vzz_1e21_V_per_m2": 13.4, "asymmetry": 0.88}, "Te2": {"Vzz_1e21_V_per_m2": 9.7, "asymmetry": 0.09}, "Te3": {"Vzz_1e21_V_per_m2": 8.83, "asymmetry": 0.38}}}, "ground_state": {"method": "r²SCAN+rVV10", "program": "dft", "energy_above_hull_meV_per_atom": 23, "magnetic_order": "antiferromagnetic"}, "notes_on_the_results": {"notes": ["By Löwdin's projections, Mn's d orbitals hold 5.40 electrons, and dxy + dx²−y² − (dxz + dyz)/2 − dz² is −0.02, with z along the axis of Vzz. These counts move charge from anions to cations, so they compare only between sites with like neighbours, and to about 0.03 electron. A positive imbalance makes Vzz more positive, but uneven p orbitals, which aren't counted, often outweigh it.", "Where the asymmetry is near 1, Vzz's sign and axis say little.", "The remaining notes are on the crystal's structure and ground state.", "The ground state's band edges weren't searched for again with spin–orbit coupling, so its gap with that may be too wide."]}, "run_times": {"this_property": ["r²SCAN+rVV10 single point with electric field gradients (48 atoms, 24 k-points, spin-polarised): 3.9 min on 16 vCPUs (Intel Xeon).", "r²SCAN+rVV10 single point (48 atoms, 24 k-points, spin-polarised): 5.4 min on 16 vCPUs (Intel Xeon).", "Together these used 2.5 vCPU-hours."]}}